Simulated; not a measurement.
{"formula": "MgSbO2Br", "space_group": "P2_1/m", "property": "band gap", "method": {"name": "HSE06, without phonons or spin–orbit coupling, but for the values that name the coupling", "program": "dft", "known_error": "In our tests on 31 oxides and halides of Zn, Cd, Ga, In, Ge, Sn or Sb, HSE06's gap was nearly always narrower than the measured one, by 0.55 eV on average."}, "notes": ["HSE06's band edges were sought on its k-mesh, at points where the ground state's bands lie at or near their edges, and where its own levels pointed to a narrower gap. So a place that symmetry doesn't fix is usually taken from those bands, and is only rough.", "The change that spin–orbit coupling makes to the gap is from HSE06 made self-consistent with it.", "Coordinates of k are in the reciprocal axes of the conventional cell."], "values": {"band_gap_eV": 3.75, "gap_type": "indirect", "valence_top_at": "zone-boundary point k = (0.5, 0, −0.5)", "conduction_bottom_at": "near k = (0.5, 0.38, −0.5)", "least_direct_gap_eV": 4.12, "least_direct_gap_at": "zone-boundary point k = (0, 0, 0.5)", "band_gap_with_spin_orbit_eV": 3.7, "least_direct_gap_with_spin_orbit_eV": 4.06}, "structure": {"cell": {"a": 6.109, "b": 3.935, "c": 7.33, "beta": 98.92}, "sites": [["Mg", "2e", 0.1154, 0.25, 0.3901], ["Sb", "2e", 0.1834, 0.25, 0.896], ["O", "2e", 0.0009, 0.25, 0.6406], ["O", "2e", 0.9694, 0.25, 0.1043], ["Br", "2e", 0.5141, 0.25, 0.3081]], "relaxed_in": "r²SCAN+rVV10", "starting_structure": "a calculated one from the Alexandria database"}, "ground_state": {"method": "r²SCAN+rVV10", "program": "dft", "energy_above_hull_meV_per_atom": 34, "band_gap_eV": 3.15, "band_gap_with_spin_orbit_eV": 3.11, "magnetic_order": "none"}, "run_times": {"this_property": ["HSE06 single point with band energies, 2 runs (10 atoms): 12 s (30 k-points, bands at 2 k-points) and 21 s (45 k-points, bands at 9 k-points) on 16 vCPUs (Intel Xeon).", "HSE06+SOC single point with band energies (10 atoms, 30 k-points, bands at 2 k-points): 1.7 min on 16 vCPUs (Intel Xeon).", "Together these used 37 vCPU-minutes."]}}